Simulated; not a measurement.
{"formula": "CoPd3", "space_group": "R-3m", "property": "magnetic ground state among collinear orders", "method": {"name": "r²SCAN", "program": "dft", "known_error": "On metals of V to Ni other than oxides and halides in our tests, it told rightly whether a magnet has a net moment or is an antiferromagnet in 82 of 96, made strong magnets' net moments 14% too large on average, and gave moments to 13 of 22 that have no magnetic order. Its competing phases and elements may have used one too. Put on one zero, their energies agreed within 0.13 meV per atom in nine of ten, but about one magnetic run in fifty ended in another state."}, "notes": ["The moments are spins alone, and a site's is that within a sphere whose radius is about 0.4 of its atom's shortest bond.", "A label such as Pd1 counts that element's sites, in the structure's order.", "Moments that are too large can reverse the polarisation's sign, as they do in iron.", "r²SCAN puts the magnetic metals Cr, Fe and Co too low in energy beside many of their compounds, so one that has been made can seem unstable, most of all where that element is among its competing phases.", "In our tests r²SCAN made most magnetic metals' net moments too large, a few by over half. A weak moment can be several times too large, and even a large one may not be real."], "caution": "Some of these results are doubtful; see the notes after them.", "values": {"magnetic_order": "ferromagnetic", "kind_of_order_is_decided_in_this_method": true, "net_moment_μB_per_formula_unit": 3.02, "magnetisation_T": 0.63, "site_moments_μB": {"Co": 2.26, "Pd1": 0.26, "Pd2": 0.34}, "spin_polarisation_at_fermi_level_percent": -62, "list_of_orders": [{"order": "parallel spins", "energy_meV_per_magnetic_atom": 0}, {"order": "spins opposed in none of the Co–Co pairs at 2.72 Å and all at 8.92 Å", "energy_meV_per_magnetic_atom": 10.7}, {"order": "spins opposed in 1/3 of the Co–Co pairs at 2.72 Å and 1/6 at 8.92 Å", "energy_meV_per_magnetic_atom": 93}, {"order": "spins opposed in 1/3 of the Co–Co pairs at 2.72 Å and 5/6 at 8.92 Å", "energy_meV_per_magnetic_atom": 98}]}, "measured": ["Measured on Pd3Co (phase not stated): ordered moment 2 μB (for Co, neutron diffraction).", "Measured on CoPd3 (phase not stated): ordered moment 1.92 μB (for Co, neutron diffraction).", "Measured on CoPd3 (alloy, Fm-3m): ordered moment 2 μB (for Co, neutron diffuse scattering).", "Measured on CoPd3 (phase not stated): saturation moment per atom 0.84 μB.", "Measured on CoPd3 (alloy, Fm-3m): saturation moment per atom 0.85 μB (magnetic induction).", "Measured on Pd3Co (phase not stated): saturation moment per atom 0.85 μB (extrapolated to 0 K and infinite field, magnetic induction)."], "structure": {"cell": {"a": 2.718, "c": 26.373}, "sites": [["Co", "3a", 0, 0, 0], ["Pd", "3b", 0, 0, 0.5], ["Pd", "6c", 0, 0, 0.2552]], "relaxed_in": "r²SCAN", "starting_structure": "a guess, made by putting other elements into another crystal's structure, and relaxing or resizing it with learned potentials"}, "ground_state": {"method": "r²SCAN", "program": "dft", "energy_above_hull_meV_per_atom": 30}, "notes_on_the_results": {"notes": ["By their coarse meshes of k-points, the list's energies can be several meV off.", "The polarisation is averaged over about 0.1 eV, and is negative since it favours the minority spin.", "Another structure of this formula, one from Alexandria in space group P4/mmm, lies 26 meV per atom below the crystal.", "This is the lowest state found from nine collinear starts. The list's distances and energies, per Co, are from rougher runs with fewer k-points, on the structure relaxed from parallel spins. With the two compared states relaxed and with the full k-points, the best other state lies 10.9 meV per Co higher. The list leaves out further states, from +141 up."]}}